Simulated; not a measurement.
{"material": "amorphous SiO₂/largely crystalline HfO₂ with an oxide layer of Ti, at 3.6×10¹⁴ cations/cm²", "family": "thinner and thicker dipole layers between amorphous silica and largely crystalline hafnia", "design": {"dopant": "Ti", "codopant": null, "share": 50, "cations": 4}, "added_cations_1e14_per_cm2": {"Ti": 3.63}, "method": "Learned potentials made this structure. NEP89 quenched the two films, and PET-MAD relaxed them, and then, with every mass set to 25 u, melted the middle of the stack at 5000 K, held it at 3200 K for 4.5 ps, cooled it to 1400 K in 9 ps and then to 100 K, and relaxed it. r²SCAN at 500 eV (PAW, Γ point, dipole correction) then relaxed it for up to 12 steps, towards 0.12 eV/Å. Atoms tagged 0 stayed where the potentials put them, and those tagged 2 moved as one body. The undoped stacks' and crystalline oxides' values were calculated beforehand in the DFT code, with the same PAW files. A threshold shift is the vacuum step of a blank, which is the same stack with a layer of HfO₂, less this stack's. The blank's layer has as many cations as this one. What HSE06 adds to the blank is taken from a blank with eight. No cell was tested for whether bonds still join the silica to the hafnia.", "check_against_measurements": "At this dose the method failed its check. With La, Al and Y, mean shifts from the blank were 0.165 V off, where predicting no shift gives 0.166, though the three came out in the measured order. From the stack with no layer, which wasn't the check's zero, they were 0.05 V off. The measured values were interpolated or scaled from other doses, and the other elements and quantities are unchecked at this one. Measured with Ti alone, in other stacks: about +0.25 V for 1 nm of its oxide (Maeng et al., Applied Physics Letters 96, 082905, 2010).", "limits": "There is no silicon channel, gate metal or fixed charge, and the layer was put at the interface by hand. The potentials have no explicit long-range electrostatics. PET-MAD's energies favour large dipoles more than r²SCAN's do, so it probably exaggerates differences between layers. The slab's free faces can set its gap. The melt's height is fixed by an assumed volume for each oxide, which the added thickness mostly repeats.", "note": "This is one small glass. Its step scatters from glass to glass by 0.6 to 1.2 V, depending on the layer, so only the mean of many is a prediction. A state's shares are as the DFT code divides it among the atoms, and another division would give other shares.", "zero_of_the_shifts": "The blank only adds HfO₂ to HfO₂, which should shift nothing, yet its vacuum step lies 0.21 ± 0.05 V from that of the stack with no layer, for an unknown cause. So the zero of these shifts is unsure by about that much, and those from the blank were mostly more negative than the measured ones. This layer's mean shift is negative from the blank and positive from the stack with no layer, so the calculation doesn't show which way it moves a threshold.", "threshold_shift_of_all_cells_V": {"mean": -0.083, "standard_error": 0.065, "cells": 126, "mean_from_the_stack_with_no_layer": 0.122}, "r2SCAN": {"vacuum_step_hafnia_less_silica_eV": -1.246, "slab_gap_eV": 2.659, "highest_filled_state_shares": {"O": 0.95, "Si": 0.0, "Hf": 0.05, "Ti": 0.0}, "lowest_empty_state_shares": {"O": 0.2, "Si": 0.0, "Hf": 0.07, "Ti": 0.72}, "threshold_shift_V": -0.083, "largest_force_left_eV_per_angstrom": 0.055, "dopants": {"Ti": {"effective_coordination_number": 4.67, "oxygen_bond_angstrom": 1.899, "share_of_its_oxygens_on_Si": 0.35, "share_of_its_oxygens_on_Hf": 0.75}}, "Si_O_Si_bridges": 43, "oxygens_on_one_Si": 10, "O_O_bonds": 0}, "structure_from_the_learned_potentials": {"cell_angstrom": [10.5, 10.5, 28.0], "elements": "O Si O O Si O O O Si O O O Si Si O O Si O O Si Si Si O O O O O O O Si Si O O Si O Si Si O Si O O O O O O O Si O O Si O Si O Si O Si O O O Si O O O Si O O Si Si O O O O O O Hf O O Hf O Hf O Hf O O Hf O O O O O O Hf O O Hf Hf O O Hf O Hf O O O O O O Hf Hf Hf O Hf O Hf Hf O Hf O O O O Hf O O O Hf Hf O O Hf O O O Hf O O Hf O O O Hf O O O O O O O Ti O O Ti O O Ti Ti", "tags": "111010011110011110000000011011011100110100001000111110100110100100001011222122221211212122112121111122112111112221121122112212211222121112221221111111111111", "positions_angstrom": [[9.565, 9.537, 10.515], [1.312, 0.739, 13.572], [5.989, 6.212, 9.277], [5.727, 4.44, 7.525], [3.081, 8.163, 11.266], [9.86, 3.636, 6.125], [4.069, 10.345, 7.863], [7.709, 8.006, 10.895], [10.144, 0.181, 11.46], [7.09, 4.107, 10.015], [5.989, 7.969, 12.924], [3.89, 1.062, 5.521], [5.192, 7.603, 6.309], [6.051, 1.17, 11.137], [0.9, 5.048, 10.327], [3.248, 5.721, 9.301], [1.694, 6.193, 9.494], [2.062, 2.992, 5.874], [9.553, 6.292, 6.283], [6.739, 4.906, 8.682], [4.602, 10.347, 6.318], [10.162, 10.208, 6.751], [0.714, 2.523, 8.061], [4.682, 3.587, 5.437], [3.867, 2.398, 7.78], [7.985, 9.437, 13.487], [0.58, 10.086, 12.652], [0.279, 1.008, 5.953], [8.93, 2.31, 9.468], [8.523, 8.672, 9.622], [3.622, 2.554, 6.16], [1.796, 7.568, 10.409], [4.938, 1.051, 16.468], [7.092, 8.856, 12.165], [6.201, 0.14, 6.486], [4.479, 6.776, 9.153], [10.283, 6.741, 13.897], [0.482, 1.199, 10.5], [4.22, 1.172, 8.805], [3.084, 1.25, 9.947], [7.399, 4.626, 5.549], [4.439, 8.884, 5.611], [8.222, 4.952, 7.996], [5.248, 6.187, 5.514], [5.656, 1.284, 9.545], [1.017, 6.368, 7.99], [5.783, 4.693, 5.932], [9.318, 7.638, 8.618], [8.808, 7.094, 14.317], [0.232, 4.794, 11.787], [3.036, 9.745, 11.57], [3.225, 0.853, 11.509], [9.068, 1.017, 12.324], [8.778, 4.847, 6.449], [4.689, 1.345, 11.996], [7.301, 9.563, 6.988], [8.658, 9.953, 6.21], [1.311, 4.26, 12.914], [7.471, 1.322, 15.001], [10.303, 7.266, 7.374], [7.142, 2.266, 11.542], [10.142, 0.188, 8.305], [4.367, 7.405, 7.679], [8.204, 3.142, 10.676], [7.586, 9.566, 8.591], [0.325, 8.695, 6.72], [10.347, 1.604, 9.072], [0.586, 2.57, 6.446], [9.372, 3.899, 11.549], [6.732, 8.081, 6.586], [6.564, 10.184, 11.44], [4.355, 7.916, 10.285], [8.665, 9.296, 20.549], [5.166, 6.573, 20.748], [1.666, 8.047, 22.134], [6.586, 9.607, 16.574], [3.408, 1.652, 22.558], [10.412, 0.211, 21.028], [5.159, 4.044, 20.551], [10.412, 5.46, 21.035], [0.276, 5.561, 14.957], [5.168, 8.047, 22.138], [3.409, 2.729, 18.018], [8.526, 1.672, 17.318], [6.914, 0.209, 21.035], [2.824, 2.891, 14.984], [6.912, 1.649, 22.563], [6.468, 2.694, 17.906], [10.416, 9.343, 22.501], [1.664, 6.573, 20.746], [3.585, 8.112, 15.541], [8.394, 3.394, 18.481], [1.662, 1.324, 20.742], [1.222, 2.219, 16.95], [8.66, 2.796, 22.139], [10.292, 6.056, 16.972], [1.333, 7.614, 17.009], [2.189, 1.587, 12.512], [5.378, 9.279, 18.409], [3.322, 7.4, 12.673], [1.66, 2.795, 22.135], [6.919, 9.343, 22.511], [8.644, 4.783, 17.042], [3.259, 5.196, 18.878], [3.415, 6.903, 22.558], [1.746, 10.185, 16.798], [5.08, 5.317, 17.053], [5.008, 3.879, 18.493], [10.306, 0.858, 17.238], [3.027, 1.46, 16.345], [10.412, 1.648, 22.559], [3.414, 5.46, 21.033], [8.665, 6.574, 20.747], [1.944, 9.115, 18.536], [1.519, 3.661, 18.459], [8.662, 1.326, 20.746], [6.988, 6.248, 17.307], [0.165, 10.289, 18.838], [3.418, 9.345, 22.509], [10.417, 6.901, 22.562], [0.156, 5.358, 18.805], [7.945, 8.531, 15.417], [5.171, 9.294, 20.553], [5.164, 1.322, 20.749], [6.313, 7.106, 15.518], [8.667, 8.047, 22.136], [6.913, 5.459, 21.036], [8.759, 7.394, 16.967], [3.603, 7.894, 18.258], [3.413, 0.21, 21.032], [6.903, 4.091, 22.512], [1.67, 9.294, 20.548], [10.272, 2.677, 18.804], [5.16, 2.797, 22.137], [6.408, 7.63, 18.499], [2.4, 10.495, 14.552], [3.27, 6.285, 17.1], [8.654, 4.046, 20.554], [6.917, 6.899, 22.563], [1.66, 4.044, 20.552], [4.657, 7.154, 14.128], [10.405, 4.091, 22.508], [3.409, 4.094, 22.509], [6.897, 4.971, 18.949], [3.412, 5.615, 14.848], [3.46, 10.379, 18.871], [0.834, 7.958, 14.279], [1.728, 4.89, 16.767], [1.995, 4.441, 14.64], [0.143, 1.434, 14.468], [9.378, 10.02, 15.739], [6.749, 0.989, 16.803], [6.644, 0.216, 18.847], [10.332, 6.265, 12.368], [8.86, 0.646, 14.131], [1.912, 8.825, 15.402]]}, "structure_after_r2SCAN": {"cell_angstrom": [10.5, 10.5, 28.0], "elements": "O Si O O Si O O O Si O O O Si Si O O Si O O Si Si Si O O O O O O O Si Si O O Si O Si Si O Si O O O O O O O Si O O Si O Si O Si O Si O O O Si O O O Si O O Si Si O O O O O O Hf O O Hf O Hf O Hf O O Hf O O O O O O Hf O O Hf Hf O O Hf O Hf O O O O O O Hf Hf Hf O Hf O Hf Hf O Hf O O O O Hf O O O Hf Hf O O Hf O O O Hf O O Hf O O O Hf O O O O O O O Ti O O Ti O O Ti Ti", "tags": "111010011110011110000000011011011100110100001000111110100110100100001011222122221211212122112121111122112111112221121122112212211222121112221221111111111111", "positions_angstrom": [[9.489, 9.495, 10.476], [1.265, 0.417, 13.528], [5.994, 6.209, 9.278], [5.727, 4.44, 7.525], [3.024, 8.087, 11.259], [9.86, 3.636, 6.125], [4.069, 10.345, 7.863], [7.624, 7.913, 10.809], [10.094, 0.1, 11.425], [7.037, 4.044, 9.992], [5.883, 7.796, 12.885], [3.89, 1.062, 5.521], [5.192, 7.603, 6.309], [6.008, 1.084, 11.144], [0.949, 4.884, 10.204], [3.272, 5.689, 9.273], [1.706, 6.115, 9.459], [2.062, 2.992, 5.874], [9.553, 6.292, 6.283], [6.739, 4.906, 8.682], [4.602, 10.347, 6.318], [10.162, 10.208, 6.751], [0.714, 2.523, 8.061], [4.682, 3.587, 5.437], [3.867, 2.398, 7.78], [7.938, 9.156, 13.369], [0.547, 9.862, 12.511], [0.279, 1.008, 5.953], [8.88, 2.252, 9.381], [8.473, 8.625, 9.595], [3.622, 2.554, 6.16], [1.765, 7.477, 10.387], [4.762, 0.463, 16.407], [6.963, 8.691, 12.09], [6.201, 0.14, 6.486], [4.479, 6.776, 9.153], [10.169, 6.431, 13.742], [0.417, 1.188, 10.522], [4.22, 1.172, 8.805], [3.072, 1.224, 9.948], [7.399, 4.626, 5.549], [4.439, 8.884, 5.611], [8.222, 4.952, 7.996], [5.248, 6.187, 5.514], [5.646, 1.249, 9.553], [1.017, 6.368, 7.99], [5.783, 4.693, 5.932], [9.318, 7.638, 8.618], [8.649, 6.715, 14.04], [0.25, 4.589, 11.639], [3.025, 9.67, 11.522], [3.192, 0.776, 11.501], [9.031, 0.864, 12.359], [8.778, 4.847, 6.449], [4.646, 1.301, 12.002], [7.301, 9.563, 6.988], [8.658, 9.953, 6.21], [1.279, 3.958, 12.749], [7.316, 0.933, 14.923], [10.303, 7.266, 7.374], [7.14, 2.156, 11.507], [10.142, 0.188, 8.305], [4.367, 7.405, 7.679], [8.154, 3.05, 10.603], [7.586, 9.566, 8.591], [0.325, 8.695, 6.72], [10.347, 1.604, 9.072], [0.586, 2.57, 6.446], [9.356, 3.76, 11.447], [6.732, 8.081, 6.586], [6.45, 10.074, 11.449], [4.336, 7.862, 10.322], [8.477, 8.725, 20.368], [4.977, 6.002, 20.567], [1.478, 7.476, 21.953], [6.408, 9.086, 16.373], [3.219, 1.081, 22.376], [10.224, -0.36, 20.846], [4.97, 3.473, 20.37], [10.224, 4.889, 20.854], [0.149, 5.221, 14.77], [4.98, 7.476, 21.957], [3.275, 2.234, 17.88], [8.358, 1.125, 17.247], [6.725, -0.362, 20.854], [2.726, 2.516, 14.905], [6.723, 1.078, 22.382], [6.301, 2.196, 17.716], [10.227, 8.772, 22.32], [1.475, 6.002, 20.565], [3.558, 7.719, 15.495], [8.239, 2.896, 18.295], [1.474, 0.752, 20.561], [1.116, 1.713, 16.847], [8.471, 2.225, 21.958], [10.138, 5.569, 16.791], [1.222, 7.115, 16.822], [2.116, 1.382, 12.544], [5.162, 8.756, 18.197], [3.193, 7.308, 12.667], [1.472, 2.224, 21.954], [6.73, 8.772, 22.33], [8.509, 4.276, 16.843], [3.08, 4.676, 18.701], [3.227, 6.332, 22.376], [1.605, 9.694, 16.626], [4.916, 4.826, 16.873], [4.858, 3.389, 18.313], [10.166, 0.377, 17.094], [2.902, 1.003, 16.206], [10.224, 1.077, 22.378], [3.225, 4.889, 20.852], [8.476, 6.002, 20.566], [1.757, 8.586, 18.361], [1.367, 3.165, 18.284], [8.474, 0.755, 20.564], [6.835, 5.739, 17.105], [-0.006, 9.752, 18.657], [3.229, 8.774, 22.328], [10.228, 6.33, 22.381], [-0.01, 4.849, 18.621], [7.8, 8.085, 15.231], [4.982, 8.723, 20.372], [4.975, 0.751, 20.568], [6.204, 6.589, 15.322], [8.478, 7.476, 21.954], [6.724, 4.888, 20.855], [8.61, 6.896, 16.741], [3.427, 7.361, 18.159], [3.224, -0.362, 20.851], [6.715, 3.52, 22.331], [1.481, 8.723, 20.367], [10.108, 2.177, 18.622], [4.971, 2.226, 21.956], [6.21, 7.112, 18.268], [2.381, 10.108, 14.421], [3.111, 5.8, 16.956], [8.466, 3.475, 20.373], [6.729, 6.328, 22.382], [1.472, 3.473, 20.371], [4.574, 6.803, 14.029], [10.217, 3.52, 22.327], [3.22, 3.523, 22.328], [6.738, 4.46, 18.761], [3.266, 5.271, 14.695], [3.263, 9.847, 18.699], [0.645, 7.683, 14.179], [1.564, 4.404, 16.575], [1.898, 4.054, 14.502], [0.095, 0.975, 14.516], [9.194, 9.578, 15.638], [6.594, 0.458, 16.72], [6.454, -0.326, 18.66], [10.38, 6.061, 12.205], [8.738, 0.297, 14.101], [1.871, 8.417, 15.234]]}, "run_times": ["melt and quench of 2 cells with the learned potential PET-MAD, 64 runs (156 atoms): 2,020 to 5,730 s each on 4 vCPUs (AMD EPYC, Intel Xeon).", "r²SCAN relaxation, 128 runs (156 atoms): 102 to 724 s each on 16 vCPUs (AMD EPYC, Intel Xeon).", "HSE06 single point, 4 runs (156 atoms): 364 to 575 s each on 16 vCPUs (AMD EPYC)."]}